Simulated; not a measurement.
{"formula": "KHg(CN)2I", "space_group": "Cmcm", "property": "lattice thermal conductivity", "of": {"temperature_K": 300}, "method": {"name": "the phonons' Boltzmann equation with three-phonon, four-phonon and isotope scattering, and wave-like tunnelling between branches, on forces from r²SCAN+rVV10", "program": "The DFT code, phono3py 4.13 and FourPhonon 1.3, with our own scripts for the force constants", "known_error": "In our tests near 300 K, some in PBEsol, crystals that were too anharmonic for this method or had imaginary modes came out at 0.3 to 4 times the measured value."}, "notes": ["The crystal is taken as perfectly ordered, and any mixing of its elements on one kind of site, as in a solid solution, would usually lower the conductivity, and greatly if their masses differ widely.", "Wavevectors q are in the reciprocal axes of the conventional cell.", "The values leave out spin–orbit coupling.", "The remaining notes are on the crystal's structure and ground state.", "The gap in r²SCAN+rVV10 is typically 20 to 30% too narrow, by our tests.", "With spin–orbit coupling a gap in r²SCAN+rVV10 is usually too narrow, so it needn't be nearer the real one than the gap without."], "caution": "Some of these results are doubtful; see the notes after them.", "values": {"conductivity_W_per_m_K": null}, "structure": {"cell": {"a": 4.394, "b": 15.98, "c": 9.542}, "sites": [["K", "4c", 0, 0.2373, 0.25], ["Hg", "4a", 0, 0, 0], ["C", "8f", 0, 0.1231, 0.5563], ["N", "8f", 0, 0.1934, 0.5857], ["I", "4c", 0, 0.553, 0.25]], "relaxed_in": "r²SCAN+rVV10", "starting_structure": "a calculated one from the Materials Project"}, "ground_state": {"method": "r²SCAN+rVV10", "program": "dft", "energy_above_hull_meV_per_atom": 368, "magnetic_order": "none"}, "notes_on_the_results": {"notes": ["The conductivity isn't settled, since the calculation gives its phonons a mean width of 39.5% of their frequencies, counting none as over 100%, which is too wide for the method, whose limit is 8%. That width may be the method's error, since the crystal has stiff bonds, with phonons up to 2237 cm⁻¹, and where such bonds swing, as in a molecular ion, this method can overstate four-phonon scattering. Without four-phonon scattering, whose calculated rates are unsure once they are so high, the mean width would be 6.2%. The fitted force constants give no imaginary phonon.", "The solution itself came to 1.09 W/(m K), as a mean over directions. That and the figures below may be far off, and count as no values. In our tests, crystals that were too anharmonic mostly came out at 0.4 to 0.9 times their measured conductivities, but CuI at 4 times. The force constants were fitted to the forces in 100 randomly displaced supercells, with Born charges found by perturbation theory with r²SCAN.", "By direction, the solution came to 0.31 W/(m K) along a, 2.49 along b and 0.46 along c.", "The heat capacity is 1.45 MJ/(m³ K). In displacements as large as classical thermal motion's, the cubic forces are 18% of the harmonic ones. The strongest bonds set that figure, which says little of a loosely held atom. Over all the modes, most of which carry little heat, the phonons' widths are on average 39.5% of their frequencies, and would be 6.2% without four-phonon scattering. Four-phonon collisions make 55% of the scattering of those that carry the heat.", "Half of the heat is carried by phonons below 21 cm⁻¹, and nine tenths below 98, in a spectrum that reaches 2237 and whose widest gap runs from 433 to 2234. Half is carried by free paths of over 4.4 nm, in modes that hold 0.74% of the heat capacity. Half is carried by phonons that are faster than 1.2 km/s, and half by those that live longer than 3.3 ps. These medians follow whichever modes still carry the heat, so more scattering can raise them. Those figures are of the mean over directions. In the worst one, half of the heat is carried by modes that hold 0.68% of the heat capacity, and the carriers' velocities have a median component that way of 0.98 km/s, and their lifetimes a median of 2.4 ps. In the best, those are 0.10%, 1.1 km/s and 6.5 ps.", "By frequency, in steps of 20 cm⁻¹ from zero, the shares of the heat are 46, 26, 8, 8, 2, 5 and 3%, with 2% above 140. By branch, counted from the lowest at each wavevector, the first 6 carry 26, 18, 20, 3, 4 and 2%, and the other 36 together 26%.", "These are the 8 modes with the largest shares of the heat on this mesh of 546 wavevectors, each with its number of equivalent wavevectors, its frequency, speed and lifetime, and their joint share: branch 3 at q = (0, 1/3, 0), ×2, 17 cm⁻¹, 2.3 km/s, 15 ps, 5.5%; branch 3 at q = (0, 0, 1/7), ×2, 12 cm⁻¹, 2.4 km/s, 13 ps, 3.1%; branch 3 at q = (0, 1/3, 1/7), ×4, 21 cm⁻¹, 2.1 km/s, 6.4 ps, 3.1%; branch 1 at q = (1/13, 0, 1/7), ×4, 9 cm⁻¹, 1.2 km/s, 23 ps, 2.9%; branch 1 at q = (0, 0, 1/7), ×2, 6 cm⁻¹, 1.3 km/s, 35 ps, 2.6%; branch 2 at q = (1/13, 1/3, 1/7), ×8, 14 cm⁻¹, 1.3 km/s, 6.7 ps, 2.0%; branch 2 at q = (1/13, 0, 1/7), ×4, 9 cm⁻¹, 1.3 km/s, 14 ps, 2.0%; branch 1 at q = (1/13, 1/3, 1/7), ×8, 12 cm⁻¹, 1.1 km/s, 9.2 ps, 2.0%. The modes nearest Γ also stand for the longer waves that the mesh misses, so their shares, and those of the lowest frequencies, depend on the mesh. The four-phonon rates are sampled at random, so the lifetime and share of a mode that is scattered mostly that way can be far off.", "It would be 24% higher without four-phonon scattering, the same with one isotope of each element, and the same by relaxation times, which treat every collision as resisting the flow. Tunnelling between modes gives 86% of it, or 0.94 W/(m K), which is left out of the shares of the heat above. Our own correction for the longest sound waves, which phono3py's mesh samples poorly, gives 2% of the conductivity. In grains of 100 nm, whose walls scatter every phonon, it is 1.07 W/(m K), or 98% as much. That includes 0.94 W/(m K) of tunnelling, which was calculated again with the walls' scattering added to the modes' widths. Of the heat in those grains, tunnelling aside, half is carried below 22 cm⁻¹ and nine tenths below 104, and the lowest three branches carry 61%. With tunnelling, the conductivity within such a grain is 0.30 W/(m K) along a, 2.47 along b and 0.45 along c. Tunnelling isn't calculated again for the mean values without four-phonon scattering and with one isotope of each element, but is held at 0.94 W/(m K).", "By the fitted force constants, the lowest optical mode at Γ is 31 cm⁻¹, moving the atoms mostly along a, with 98% of its kinetic energy on Hg; and the lowest mode of the waves that double the cell, at q = (1/2, 1/2, 0), is 20 cm⁻¹, with 50% of its kinetic energy on Hg and 35% on I. Under 40 cm⁻¹ the fit can be off by tens of cm⁻¹, and can hide a weak instability. A mode can be low because its atoms are heavy, so these shares needn't show which atom is held most loosely.", "At 300 K its phonons are strongly damped. Heat then also shifts their frequencies, which is left out, and can change the value by a third or more. The widths and the four-phonon share may be too high, and the conductivity too low, since the crystal has stiff bonds, with phonons up to 2237 cm⁻¹, and where such bonds swing, as in a molecular ion, this method can overstate four-phonon scattering.", "A separate calculation of its harmonic spectrum, by frozen waves, found no imaginary mode at its own wavevectors."]}, "run_times": {"this_property": ["Drawing of randomly displaced supercells: 2 s on 4 vCPUs (AMD EPYC).", "r²SCAN+rVV10 single point, 96 runs: from 5 s (70 atoms, 2 k-points) to 28 s (70 atoms, 4 k-points) on 16 vCPUs, summing to 16 min.", "r²SCAN+rVV10 single point, 8 runs: from 22 s (70 atoms, 1 k-point) to 35 s (42 atoms, 4 k-points) on 4 vCPUs (Intel Xeon), summing to 3.9 min.", "r²SCAN DFPT permittivity and Born charges with their ground state (14 atoms, 48 k-points, further k-points of its own for the field's response): 44 s on 16 vCPUs (Intel Xeon).", "phono3py and FourPhonon, phonon Boltzmann transport with three-phonon scattering and randomly sampled four-phonon processes, after a fit of force constants to given forces (14 atoms, 546 three-phonon q-points): 4.2 min on 16 vCPUs (AMD EPYC).", "Together these used 6.0 vCPU-hours."]}}